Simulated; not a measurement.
{"material": "amorphous SiO₂/largely crystalline HfO₂ with an oxide layer of 50% Al and 50% Ge", "family": "dipole layers between amorphous silica and largely crystalline hafnia", "design": {"dopant": "Ge", "codopant": "Al", "share": 50}, "added_cations_1e14_per_cm2": {"Al": 3.63, "Ge": 3.63}, "method": "Learned potentials made this structure. NEP89 quenched the two films, and PET-MAD relaxed them, and then, with every mass set to 25 u, melted the middle of the stack at 5000 K, held it at 3200 K for 4.5 ps, cooled it to 1400 K in 9 ps and then to 100 K, and relaxed it. r²SCAN at 500 eV (PAW, Γ point, dipole correction) then relaxed it for up to 12 steps, towards 0.12 eV/Å. Atoms tagged 0 stayed where the potentials put them, and those tagged 2 moved as one body. The undoped stacks' and crystalline oxides' values were calculated beforehand in the DFT code, with the same PAW files. A threshold shift is the vacuum step of a blank, which is the same stack with a layer of HfO₂, less this stack's.", "check_against_measurements": "This method missed its check: for six elements, differences between mean shifts were 0.32 V off, where 0.25 was allowed and predicting no change gives 0.44. That supports a large change's direction, and not its size. The other quantities are unchecked. Measured with Al alone, in other stacks: +40 mV for each 10¹⁴/cm² (Suarez-Segovia et al., IEEE Electron Device Letters), and +0.12 V for 0.56 nm of its oxide (Zheng et al., IEEE Transactions on Electron Devices, 2022). No measured shift was compared for Ge.", "limits": "There is no silicon channel, gate metal or fixed charge, and the layer was put at the interface by hand. The potentials have no explicit long-range electrostatics. PET-MAD's energies favour large dipoles more than r²SCAN's do, so it probably exaggerates differences between layers. The slab's free faces can set its gap. The melt's height is fixed by an assumed volume for each oxide, which the added thickness mostly repeats.", "note": "This is one small glass. Its step scatters from glass to glass by 0.6 to 1.2 V, depending on the layer, so only the mean of many is a prediction. A state's shares are as the DFT code divides it among the atoms, and another division would give other shares.", "zero_of_the_shifts": "The blank only adds HfO₂ to HfO₂, which should shift nothing, yet its vacuum step lies 0.26 ± 0.05 V from that of the stack with no layer, for an unknown cause. So the zero of these shifts is unsure by about that much, and those from the blank were mostly more negative than the measured ones.", "threshold_shift_of_all_cells_V": {"mean": 0.237, "standard_error": 0.084, "cells": 124, "mean_from_the_stack_with_no_layer": 0.502}, "r2SCAN": {"vacuum_step_hafnia_less_silica_eV": -0.727, "slab_gap_eV": 3.736, "highest_filled_state_shares": {"O": 0.95, "Si": 0.0, "Hf": 0.02, "Al": 0.01, "Ge": 0.02}, "lowest_empty_state_shares": {"O": 0.59, "Si": 0.13, "Hf": 0.02, "Al": 0.02, "Ge": 0.24}, "threshold_shift_V": -0.189, "largest_force_left_eV_per_angstrom": 0.088, "dopants": {"Al": {"effective_coordination_number": 4.16, "oxygen_bond_angstrom": 1.787, "share_of_its_oxygens_on_Si": 0.18, "share_of_its_oxygens_on_Hf": 0.65}, "Ge": {"effective_coordination_number": 4.34, "oxygen_bond_angstrom": 1.792, "share_of_its_oxygens_on_Si": 0.41, "share_of_its_oxygens_on_Hf": 0.41}}, "Si_O_Si_bridges": 43, "oxygens_on_one_Si": 10, "O_O_bonds": 0}, "structure_from_the_learned_potentials": {"cell_angstrom": [10.5, 10.5, 29.0], "elements": "O O O O O O O O O O Si O O Si O Si O Si Si Si O O Si O Si Si O O O O O O O O O Si Si Si Si O O O O Si Si Si Si O O O O O O Si O Si Si Si O Si Si O O O Si O O O O O O O O O Hf O O Hf O O O O Hf Hf O Hf Hf O O O O O O O Hf Hf Hf O O O Hf O O O O Hf O O O O O Hf Hf O O O O Hf O O O Hf Hf O O Hf Hf O O O Hf O Hf O O Hf Hf O Hf O Hf O O O Al O O Ge Al O Ge O O Al Ge Al O O O O O O O Ge O O", "tags": "1111110101100110011011001100011111101000000011001010110101000101010000002122121222221111211211111221122111122212122222112121221122222111112122111111111111111111111111", "positions_angstrom": [[9.436, 5.778, 15.494], [10.212, 5.138, 17.917], [1.924, 9.738, 12.596], [1.64, 0.598, 9.818], [1.875, 4.913, 11.774], [9.929, 4.764, 10.856], [4.453, 9.65, 6.8], [10.176, 10.403, 13.755], [8.537, 1.467, 6.352], [8.619, 7.083, 10.548], [3.384, 4.397, 11.458], [7.376, 3.233, 5.039], [0.946, 4.693, 7.041], [3.989, 2.863, 14.149], [5.886, 10.449, 10.548], [6.876, 3.673, 8.962], [5.668, 2.308, 6.564], [1.696, 2.055, 16.068], [1.858, 2.161, 10.287], [7.638, 4.477, 6.08], [7.485, 4.722, 10.011], [6.949, 2.124, 9.482], [7.037, 1.801, 5.824], [3.736, 7.984, 8.859], [9.704, 1.001, 14.818], [0.153, 10.375, 9.526], [4.227, 7.091, 6.453], [0.634, 2.072, 6.632], [2.06, 8.692, 6.934], [10.102, 8.166, 12.509], [3.266, 2.896, 10.762], [4.098, 5.581, 10.517], [10.168, 10.214, 11.06], [0.785, 2.552, 11.463], [8.259, 6.388, 12.994], [10.15, 5.696, 7.064], [8.613, 7.654, 12.068], [1.544, 3.213, 7.37], [5.978, 0.838, 9.211], [6.539, 0.26, 5.447], [0.088, 8.867, 8.766], [5.784, 6.479, 8.429], [7.687, 3.846, 7.578], [4.573, 2.698, 7.69], [5.979, 9.134, 11.478], [4.725, 6.882, 9.643], [0.469, 8.68, 7.184], [9.09, 5.178, 5.939], [5.468, 7.791, 10.752], [5.279, 3.87, 8.604], [2.58, 0.797, 16.444], [10.352, 9.984, 6.408], [3.574, 1.432, 13.494], [0.269, 9.65, 12.477], [9.738, 0.863, 8.539], [0.46, 4.105, 11.876], [5.798, 6.813, 6.822], [8.869, 5.593, 9.999], [4.536, 1.378, 8.646], [9.944, 0.983, 6.938], [3.575, 8.362, 7.27], [7.46, 8.825, 12.078], [6.461, 5.6, 5.993], [0.487, 1.981, 15.016], [6.073, 9.755, 6.663], [2.861, 3.121, 15.423], [9.519, 5.755, 8.558], [6.605, 8.215, 6.511], [3.15, 3.108, 7.029], [6.627, 10.364, 8.079], [1.504, 2.949, 8.958], [10.481, 7.232, 6.667], [4.614, 1.343, 22.144], [1.11, 7.307, 18.538], [1.112, 8.064, 23.534], [1.109, 9.318, 21.95], [9.913, 7.991, 20.204], [6.36, 5.48, 22.433], [2.821, 5.248, 20.256], [1.114, 6.593, 22.146], [6.36, 4.105, 23.903], [8.108, 9.32, 21.951], [9.861, 5.482, 22.433], [4.613, 2.813, 23.535], [6.875, 9.22, 15.219], [1.091, 4.013, 19.376], [9.922, 1.145, 18.458], [10.034, 5.305, 20.322], [8.111, 6.596, 22.143], [4.199, 5.251, 15.809], [2.662, 2.667, 19.792], [1.115, 4.067, 21.954], [4.554, 10.396, 18.339], [1.093, 10.363, 18.442], [3.041, 6.48, 18.629], [1.203, 8.991, 19.901], [2.85, 1.028, 18.481], [2.863, 1.665, 23.961], [2.861, 4.106, 23.912], [9.345, 0.359, 16.305], [8.024, 3.489, 19.929], [9.857, 1.666, 23.961], [2.863, 6.917, 23.961], [6.273, 5.148, 20.356], [6.12, 2.587, 19.967], [6.437, 6.302, 18.611], [8.37, 7.253, 18.492], [6.361, 9.357, 23.909], [8.112, 1.348, 22.135], [4.612, 6.595, 22.142], [2.885, 10.437, 20.291], [9.859, 0.23, 22.434], [4.479, 3.749, 19.889], [6.36, 6.914, 23.96], [9.861, 6.916, 23.959], [4.618, 9.319, 21.948], [4.609, 4.068, 21.952], [2.861, 0.231, 22.433], [2.963, 7.937, 20.09], [8.069, 1.862, 18.678], [1.11, 1.343, 22.15], [4.71, 9.017, 19.837], [4.613, 8.064, 23.533], [9.684, 0.002, 20.144], [2.862, 9.357, 23.902], [8.111, 2.814, 23.53], [6.18, 1.16, 18.464], [4.397, 2.546, 17.923], [8.111, 4.072, 21.948], [6.366, 1.663, 23.958], [8.111, 8.065, 23.534], [9.86, 4.108, 23.905], [6.364, 0.228, 22.433], [2.306, 4.702, 17.801], [4.717, 5.032, 18.347], [5.871, 5.489, 14.922], [8.086, 8.986, 19.824], [7.783, 4.688, 18.464], [1.111, 2.816, 23.538], [1.05, 2.41, 17.587], [2.862, 5.478, 22.438], [9.856, 9.358, 23.906], [6.418, 7.858, 20.058], [6.661, 1.27, 16.408], [7.615, 10.234, 16.332], [7.422, 4.203, 14.127], [8.442, 3.308, 16.34], [7.272, 2.612, 15.263], [3.776, 4.064, 16.988], [10.275, 4.188, 13.324], [8.966, 5.134, 14.003], [4.711, 7.557, 18.264], [7.562, 9.907, 18.066], [8.677, 4.976, 16.881], [9.964, 6.564, 19.0], [5.449, 8.712, 14.455], [10.071, 2.723, 19.739], [5.518, 7.078, 13.96], [5.006, 9.536, 12.758], [6.363, 10.433, 20.265], [4.04, 4.027, 12.96], [3.818, 9.305, 14.905], [6.91, 5.892, 16.553], [3.379, 10.173, 13.503], [5.448, 3.018, 14.881], [8.303, 1.586, 14.234]]}, "structure_after_r2SCAN": {"cell_angstrom": [10.5, 10.5, 29.0], "elements": "O O O O O O O O O O Si O O Si O Si O Si Si Si O O Si O Si Si O O O O O O O O O Si Si Si Si O O O O Si Si Si Si O O O O O O Si O Si Si Si O Si Si O O O Si O O O O O O O O O Hf O O Hf O O O O Hf Hf O Hf Hf O O O O O O O Hf Hf Hf O O O Hf O O O O Hf O O O O O Hf Hf O O O O Hf O O O Hf Hf O O Hf Hf O O O Hf O Hf O O Hf Hf O Hf O Hf O O O Al O O Ge Al O Ge O O Al Ge Al O O O O O O O Ge O O", "tags": "1111110101100110011011001100011111101000000011001010110101000101010000002122121222221111211211111221122111122212122222112121221122222111112122111111111111111111111111", "positions_angstrom": [[9.179, 5.833, 15.404], [9.92, 5.191, 17.801], [1.788, 9.752, 12.595], [1.605, 0.597, 9.848], [1.806, 4.931, 11.723], [9.87, 4.792, 10.842], [4.453, 9.65, 6.8], [9.975, 10.367, 13.705], [8.537, 1.467, 6.352], [8.556, 7.133, 10.48], [3.315, 4.419, 11.415], [7.376, 3.233, 5.039], [0.946, 4.693, 7.041], [3.814, 2.885, 14.087], [5.848, 10.455, 10.54], [6.876, 3.673, 8.962], [5.668, 2.308, 6.564], [1.441, 2.094, 15.92], [1.81, 2.167, 10.3], [7.638, 4.477, 6.08], [7.452, 4.746, 9.999], [6.952, 2.124, 9.478], [7.037, 1.801, 5.824], [3.736, 7.984, 8.859], [9.481, 1.011, 14.704], [0.129, 10.368, 9.528], [4.227, 7.091, 6.453], [0.634, 2.072, 6.632], [2.06, 8.692, 6.934], [10.009, 8.136, 12.475], [3.218, 2.901, 10.76], [4.051, 5.586, 10.48], [10.079, 10.208, 11.034], [0.722, 2.576, 11.454], [8.121, 6.359, 12.868], [10.15, 5.696, 7.064], [8.514, 7.661, 12.018], [1.544, 3.213, 7.37], [5.978, 0.838, 9.211], [6.539, 0.26, 5.447], [0.088, 8.867, 8.766], [5.784, 6.479, 8.429], [7.687, 3.846, 7.578], [4.573, 2.698, 7.69], [5.902, 9.148, 11.478], [4.714, 6.883, 9.636], [0.469, 8.68, 7.184], [9.09, 5.178, 5.939], [5.435, 7.789, 10.753], [5.279, 3.87, 8.604], [2.304, 0.819, 16.292], [10.352, 9.984, 6.408], [3.432, 1.452, 13.414], [0.145, 9.632, 12.459], [9.738, 0.863, 8.539], [0.39, 4.132, 11.864], [5.798, 6.813, 6.822], [8.827, 5.628, 9.982], [4.536, 1.378, 8.646], [9.944, 0.983, 6.938], [3.575, 8.362, 7.27], [7.383, 8.844, 12.081], [6.461, 5.6, 5.993], [0.251, 2.01, 14.853], [6.073, 9.755, 6.663], [2.63, 3.146, 15.292], [9.519, 5.755, 8.558], [6.605, 8.215, 6.511], [3.15, 3.108, 7.029], [6.627, 10.364, 8.079], [1.504, 2.949, 8.958], [10.481, 7.232, 6.667], [4.282, 1.411, 22.002], [0.787, 7.372, 18.404], [0.779, 8.132, 23.392], [0.777, 9.386, 21.808], [9.6, 8.045, 20.088], [6.028, 5.548, 22.291], [2.499, 5.328, 20.104], [0.782, 6.661, 22.004], [6.028, 4.173, 23.762], [7.775, 9.388, 21.809], [9.529, 5.55, 22.292], [4.281, 2.881, 23.393], [6.702, 9.194, 15.149], [0.784, 4.101, 19.227], [9.618, 1.21, 18.328], [9.701, 5.366, 20.188], [7.778, 6.664, 22.001], [3.972, 5.26, 15.639], [2.354, 2.744, 19.637], [0.782, 4.135, 21.812], [4.256, 10.473, 18.21], [0.786, 10.437, 18.311], [2.727, 6.564, 18.464], [0.881, 9.057, 19.766], [2.547, 1.093, 18.348], [2.531, 1.733, 23.819], [2.528, 4.174, 23.77], [9.11, 0.413, 16.201], [7.724, 3.55, 19.802], [9.524, 1.735, 23.819], [2.531, 6.985, 23.819], [5.947, 5.224, 20.208], [5.804, 2.662, 19.826], [6.134, 6.363, 18.466], [8.067, 7.312, 18.353], [6.028, 9.425, 23.767], [7.779, 1.416, 21.993], [4.279, 6.663, 22.0], [2.563, 10.505, 20.146], [9.526, 0.298, 22.292], [4.167, 3.828, 19.751], [6.028, 6.982, 23.818], [9.529, 6.984, 23.818], [4.285, 9.388, 21.807], [4.276, 4.136, 21.81], [2.528, 0.299, 22.292], [2.648, 8.01, 19.931], [7.766, 1.922, 18.583], [0.778, 1.411, 22.008], [4.398, 9.081, 19.694], [4.28, 8.132, 23.391], [9.378, 0.064, 20.014], [2.529, 9.426, 23.76], [7.779, 2.882, 23.388], [5.89, 1.226, 18.339], [4.098, 2.62, 17.778], [7.779, 4.14, 21.806], [6.034, 1.732, 23.816], [7.778, 8.133, 23.393], [9.527, 4.176, 23.763], [6.031, 0.296, 22.291], [2.018, 4.776, 17.641], [4.413, 5.111, 18.202], [5.649, 5.465, 14.756], [7.783, 9.037, 19.707], [7.48, 4.74, 18.335], [0.779, 2.884, 23.396], [0.786, 2.456, 17.423], [2.53, 5.546, 22.296], [9.524, 9.426, 23.764], [6.104, 7.92, 19.904], [6.44, 1.291, 16.28], [7.395, 10.261, 16.235], [7.253, 4.186, 13.991], [8.232, 3.328, 16.238], [7.078, 2.626, 15.148], [3.499, 4.137, 16.855], [10.187, 4.243, 13.303], [8.799, 5.128, 13.919], [4.404, 7.632, 18.107], [7.31, 9.978, 17.961], [8.401, 5.012, 16.769], [9.656, 6.628, 18.87], [5.282, 8.686, 14.388], [9.787, 2.793, 19.577], [5.327, 7.078, 13.818], [4.88, 9.561, 12.715], [6.046, 10.497, 20.123], [3.948, 4.065, 12.919], [3.681, 9.312, 14.869], [6.638, 5.894, 16.398], [3.247, 10.198, 13.48], [5.264, 3.035, 14.814], [8.086, 1.585, 14.104]]}, "run_times": ["melt and quench of 2 cells with the learned potential PET-MAD, 64 runs (166 atoms): 2,075 to 5,449 s each on 4 vCPUs (AMD EPYC, Intel Xeon).", "r²SCAN relaxation, 128 runs (166 atoms): 101 to 726 s each on 16 vCPUs (AMD EPYC, Intel Xeon).", "HSE06 single point, 4 runs (166 atoms): 355 to 490 s each on 16 vCPUs (AMD EPYC)."]}